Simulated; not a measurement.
{"formula": "GaP2O6F", "space_group": "C2/c", "property": "band gap", "method": {"name": "HSE06, without phonons or spin–orbit coupling, but for the values that name the coupling", "program": "dft"}, "notes": ["Coordinates of k are in the reciprocal axes of the conventional cell."], "values": {"band_gap_eV": 6.9, "gap_type": "indirect", "valence_top_at": "zone-boundary point k = (0, 1, 0)", "conduction_bottom_at": "Γ", "least_direct_gap_eV": 7.09, "least_direct_gap_at": "Γ", "band_gap_with_spin_orbit_eV": 6.9}, "structure": {"cell": {"a": 10.956, "b": 11.875, "c": 4.208, "beta": 111.11}, "sites": [["Ga", "4e", 0, 0.2237, 0.25], ["P", "8f", 0.2322, 0.4203, 0.5541], ["O", "8f", 0.1279, 0.1073, 0.369], ["O", "8f", 0.1324, 0.3369, 0.3649], ["O", "8f", 0.2045, 0.4575, 0.8809], ["F", "4e", 0, 0.774, 0.25]], "relaxed_in": "r²SCAN", "starting_structure": "a calculated one from the Alexandria database"}, "ground_state": {"method": "r²SCAN", "program": "dft", "energy_above_hull_meV_per_atom": 73, "band_gap_eV": 5.64, "magnetic_order": "none"}, "notes_on_the_results": {"notes": ["Spin–orbit coupling doesn't change the gap in r²SCAN on this structure, and so is taken not to change HSE06's."], "on_the_method": {"known_error": "In our tests on 19 crystals other than halides to which it gave over 6 eV, HSE06 missed the measured gap, mostly an edge of absorption, by 0.65 eV on average, and was usually too narrow."}}, "run_times": {"this_property": ["HSE06 single point (20 atoms, 24 k-points): 15 s on 16 vCPUs (AMD EPYC).", "r²SCAN+SOC single point with band energies (20 atoms, 36 k-points, with a search for the band edges over many further k-points): 21 s on 16 vCPUs (AMD EPYC).", "Together these used 9.6 vCPU-minutes.", "Of these, the runs added for a study of the band edges with spin–orbit coupling (methods run: r²SCAN+SOC) used 5.6 vCPU-minutes.", "A calculation may also rest on runs that weren't added for it."]}}